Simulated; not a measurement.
{"formula": "Cu2CdGeSe4", "space_group": "Pmn2_1", "property": "point defect", "of": {"defect": "In on Cd's site"}, "method": {"name": "DD-RSH-CAM supercell at one k-point, with the atoms held where r²SCAN left them after a search in PBEsol, and corrected for its size", "program": "VASP 6.6.1, with our DFT code for the band gap and the permittivities, and pydefect 0.10.1 for the correction", "known_error": "Seventeen donors' levels were 0.19 eV from measured ones on average, but the six deeper than 0.1 eV were 0.4 off and the worst 1.7."}, "notes": ["A shallow level's depth isn't the hybrid's own, since the model takes its mass and permittivity from the study in r²SCAN.", "The remaining notes are on the crystal's structure and ground state.", "r²SCAN puts Cu's and Ag's filled d levels too high, so such a compound's gap is typically 0.6 to 1.1 eV too narrow, and can close."], "caution": "Some of these results are doubtful; see the notes after them.", "structure": {"cell": {"a": 8.102, "b": 6.891, "c": 6.62}, "sites": [["Cu", "4b", 0.2486, 0.1723, 0], ["Cd", "2a", 0, 0.3446, 0.4961], ["Ge", "2a", 0, 0.6745, 0.995], ["Se", "2a", 0, 0.3389, 0.8984], ["Se", "2a", 0, 0.7048, 0.3575], ["Se", "4b", 0.2336, 0.8463, 0.8627]], "relaxed_in": "r²SCAN", "starting_structure": "a calculated one from the Open Quantum Materials Database"}, "values": {"host_band_gap_eV": 1.34, "stable_charges": [1, 0], "transition_levels": [{"charges": "+1/0", "above_valence_band_eV": 1.34, "below_conduction_band_eV": 0.0, "kind": "shallow donor"}]}, "ground_state": {"method": "r²SCAN", "program": "our DFT code", "energy_above_hull_meV_per_atom": 6, "magnetic_order": "none"}, "notes_on_the_results": {"notes": ["Those differ slightly, which adds to the error of any difference between the runs, and can by itself fail a check.", "Charges from +1 to −1 were calculated, in a supercell of 48 atoms whose images lie 9.6 Å apart. There, at one mean-value k-point, away from Γ, VASP relaxed eleven defect structures with PBEsol, and then, with r²SCAN, the best at each charge that the defect held. A relaxation stops, often at its first step in the second functional, once it is predicted to gain under 4 meV more in the first or 8 meV in the second, and that gain is counted. One that runs out of steps may have up to 50 meV left. The size correction (after Kumagai and Oba) uses a static permittivity of 12.0 to 12.6 by axis, from our DFT code's perturbation theory with r²SCAN. That functional gives this crystal a direct gap of only 0.21 eV, so the permittivity is a rough one, from a coarse k-mesh that avoids the points of high symmetry.", "VASP then ran DD-RSH-CAM on three of the defect's structures and on the perfect cell, with the atoms held. Those are the states that were stable in r²SCAN or might become so, and the hybrid hasn't tested any other charge. The valence-band top is the perfect cell's highest level, moved by r²SCAN's step from its k-point to the true top, and the gap of 1.3 eV is DD-RSH-CAM's by our DFT code. DD-RSH-CAM's share of exact exchange falls from 100% at short range to 9% at long range, which is the inverse of the crystal's electronic permittivity, and is half way between at 0.4 Å. In our tests DD-RSH-CAM gives Cu₂O its measured gap, but makes those of CuCl, CuBr and CuI 0.5 to 0.8 eV too wide.", "As the Fermi level rises through the gap, the defect's charge goes from +1 to 0. (+1/0) is shallow: no deeper state of its electron was found, and a hydrogen-like model with a calculated band mass of 0.09 free-electron masses binds it by under 0.01 eV. No negative state was found to be stable in the gap (though the crossing (+1/−1) lies only 0.36 eV inside the conduction band).", "Counting from the valence-band top, the study from r²SCAN's energies, in HSE06's gap of 0.9 eV, has (+1/0) shallow, under 0.01 eV from the conduction-band bottom by a hydrogen-like model.", "At a charge of +1, it has 4 Se at 2.61 to 2.64 Å, where Cd had 4 Se at 2.65 to 2.68 Å.", "At a charge of −1 the extra electrons spread widely from each of the search's usual starting structures that settled in PBEsol, whose conduction band lies too low. So four distorted starting structures were relaxed again at a k-point where that band lies 0.34 eV higher. The lowest structure that kept those electrons localised was relaxed in r²SCAN at the usual k-point, and kept them there too.", "With so narrow a gap in r²SCAN the bands are far from parabolic, so the band mass is rough, and so is a shallow level's depth. Only the nearest neighbours are listed, so longer bonds may be left out.", "Another form of this crystal is 3 meV per atom lower, so this one may be unstable to a distortion that this supercell can't hold."]}, "run_times": {"this_property": ["Our DFT code, r²SCAN DFPT permittivity and Born charges with their ground state (16 atoms, 120 k-points, 720-point k-mesh for the density and further k-points of its own for the field's response): 4.2 min on 16 vCPUs (AMD EPYC).", "Our DFT code, RPA@r²SCAN dielectric matrix at one q-point with its ground state (16 atoms, 2 k-points, 1,542 empty bands, 150 eV screening cutoff): 69 s on 16 vCPUs (Intel Xeon).", "Our DFT code, DD-RSH-CAM single point (16 atoms, 54 k-points): 7.9 min on 16 vCPUs (Intel Xeon).", "Our DFT code, r²SCAN single point (16 atoms, 36 k-points): 26 s on 4 vCPUs (AMD EPYC).", "Our DFT code, HSE06 single point, 2 runs (16 atoms, 54 k-points): 4.3 to 4.7 min each on 16 vCPUs (AMD EPYC).", "Our DFT code, HSE06 single point with band energies (16 atoms, 54 k-points, bands at 4 k-points): 7.3 min on 16 vCPUs (AMD EPYC).", "Our DFT code, r²SCAN single point with band energies (16 atoms, 54 k-points, bands at 4 k-points): 33 s on 4 vCPUs (AMD EPYC).", "Our DFT code, r²SCAN DFPT permittivity and Born charges with their ground state (16 atoms, 36 k-points): 11 min on 16 vCPUs (AMD EPYC).", "Our DFT code, r²SCAN DFPT Γ-point phonons with their ground state (16 atoms, 36 k-points): 98 min on 16 vCPUs (AMD EPYC).", "pydefect, finite-size charge corrections, 13 runs: 2 to 3 s each on 4 vCPUs (AMD EPYC), summing to 29 s.", "Its runs, timed or not, include those on the perfect crystal, and the semilocal search for the defect's structures."]}}